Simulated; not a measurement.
{"guest": "Co", "face": "Ru(10-15)", "about": "Co in place of Ru, from the face inwards. That bears on whether it gathers at the face of a growing film of Ru, or is buried in it. The face was cut from the crystal with a = 2.71, c = 4.28 Å. It has narrow (0001) terraces, between steps of both close-packed sorts.", "method": "Plane-wave PAW DFT in VASP 6.6.1, with its usual datasets at 450 eV. rev-vdW-DF2 made the structures, from the proposals of the learned potential PET-MAD. RPBE, BEEF-vdW and r²SCAN+rVV10 are single points on those, with all lengths scaled to each one's own lattice. The face is an ideal one, in a small cell with no other defect, and energies are electronic unless they say otherwise. The slab is Ru78, 9.6 Å thick with its lowest 21 atoms held, in a cell of 1.01 nm² by 23.3 Å. Its k-mesh is 2×3 shifted for structures and 3×4 shifted for energies, which are extrapolated from a Gaussian smearing of 0.2 eV, and have a dipole correction. The guest's runs have spin, starting with a moment on the guest or from another method's orbitals, and rev-vdW-DF2's nonlocal term has its form for spin. Against rev-vdW-DF2's, lengths are +0.9% in RPBE, +0.8% in BEEF-vdW, -0.3% in r²SCAN+rVV10. The guest is counted from ferromagnetic solid Co, and the atom that it replaces from solid Ru.", "search": "One Ru atom was replaced in each of 4 of its planes. At each site, PET-MAD relaxed 32 starts up to 1.5 Å off the site, and DFT the lowest one or two that stayed within 2.4 Å of it and left the other atoms on theirs. Any structure in which whole planes of the film had slid was set aside, even if lower, since these values are for the unfaulted film. The guest may be lower between the atoms, on top of the face, or where a neighbour has filled the site, none of which is sought here, and nor is any barrier.", "known_errors": ["Our check against measurements, mostly quoted ones, had only lone atoms in pure metals, with no halogen and only two on a lattice site. It added the interstitials' zero-point energies. For the deepest H's energy against the enthalpy of solution in the bulk, in 14 cases (H), rev-vdW-DF2 was off by a mean 0.11 eV (24% of their mean size), and by 21% in the changes between them, which met our mark. The first figure is 42% in RPBE, 52% in BEEF-vdW and 23% in r²SCAN+rVV10. For the face's state against the deepest, beside the enthalpy of segregation, in 15 cases (C, S, Si and H), rev-vdW-DF2 was off by a mean 0.29 eV (23% of their mean size), and by 56% in the changes between them, which missed our mark. The first figure is 25% in RPBE, 25% in BEEF-vdW and 30% in r²SCAN+rVV10. Those on a lattice site were off by 0.70 eV (50%) and 0.75 eV (79%), against measurements that we had marked beforehand as weak.", "In random samples, the differences between a case's states and tops moved by a mean 0.01 eV (1% of their mean size) and at most 0.10 eV, in 174 cases, with two more k-points each way in rev-vdW-DF2. Lone atoms' formation energies then moved by a mean 0.01 eV (1% of their mean size) and at most 0.14 eV, in 171 cases. The Bader charges' grid wasn't tested.", "Our DFT code, a second code with its own datasets, differed on the energies between states and tops by a mean 0.02 eV (1% of their mean size) and at most 0.14 eV, in 122 cases, and in r²SCAN+rVV10 by a mean 0.02 eV (1% of their mean size) and at most 0.15 eV, in 122 cases. It didn't repeat the formation energies.", "On lattice sites, a larger slab moved those differences in rev-vdW-DF2 by a mean 0.11 eV (13% of their mean size) and at most 0.53 eV, in 18 cases, and the formation energies by a mean 0.09 eV (5% of their mean size) and at most 0.59 eV, in 20 cases.", "Between the atoms, a larger slab moved those differences in rev-vdW-DF2 by a mean 0.08 eV (4% of their mean size) and at most 0.37 eV, in 9 cases, and the formation energies by a mean 0.05 eV (4% of their mean size) and at most 0.20 eV, in 9 cases.", "With three times the starts, on the same potential, 1 of 119 states and 1 of 15 tops were new or over 0.05 eV lower."], "sites": [{"site_under_the_outermost_atoms_Å": 0.0, "the_guest_lies": "in the site", "formation_energy_eV": {"rev-vdW-DF2": -0.03, "RPBE": -0.02, "BEEF-vdW": -0.01, "r²SCAN+rVV10": -0.07, "range": "0.06 eV, of values near zero", "signs": "too near zero to tell"}, "energy_over_that_at_3.9_Å_eV": {"rev-vdW-DF2": -0.41, "RPBE": -0.4, "BEEF-vdW": -0.41, "r²SCAN+rVV10": -0.61, "range": "0.21 eV, 46% of their mean size", "signs": "agree"}, "in_rev-vdW-DF2": {"move_off_the_site_Å": 0.08, "height_over_the_clean_face's_outermost_atoms_Å": -0.08, "nearest_neighbours_Å": {"Ru": [2.44, 2.55, 2.55, 2.59, 2.6, 2.7, 2.7]}, "bader_charge_e": 0.09, "largest_move_of_a_film_atom_Å": 0.02, "change_of_the_cell's_moment_μB": 1.6, "it_and_its_neighbours_Å": "Co 0.00 0.00 -0.08; Ru 0.66 0.07 -2.43; Ru -1.40 -1.50 -1.58; Ru -1.69 1.17 -1.58; Ru 2.24 -1.11 -0.76; Ru 1.95 1.57 -0.76; Ru -0.30 2.68 -0.02; Ru 0.29 -2.69 -0.02"}}, {"site_under_the_outermost_atoms_Å": 0.8, "the_guest_lies": "in the site", "formation_energy_eV": {"rev-vdW-DF2": 0.17, "RPBE": 0.16, "BEEF-vdW": 0.17, "r²SCAN+rVV10": 0.17, "range": "0.01 eV, 6% of their mean size", "signs": "agree"}, "energy_over_that_at_3.9_Å_eV": {"rev-vdW-DF2": -0.21, "RPBE": -0.21, "BEEF-vdW": -0.23, "r²SCAN+rVV10": -0.37, "range": "0.16 eV, 63% of their mean size", "signs": "agree"}, "in_rev-vdW-DF2": {"move_off_the_site_Å": 0.06, "height_over_the_clean_face's_outermost_atoms_Å": -0.81, "nearest_neighbours_Å": {"Ru": [2.53, 2.53, 2.54, 2.57, 2.58, 2.68, 2.68, 2.7, 2.7]}, "bader_charge_e": 0.1, "largest_move_of_a_film_atom_Å": 0.06, "change_of_the_cell's_moment_μB": 1.4, "it_and_its_neighbours_Å": "Co 0.00 0.00 -0.81; Ru 0.76 0.08 -3.23; Ru -1.54 1.18 -2.44; Ru -1.25 -1.49 -2.44; Ru -2.19 1.11 -0.03; Ru -1.90 -1.55 -0.03; Ru 2.35 -1.10 -1.48; Ru 2.06 1.58 -1.48; Ru -0.29 2.69 -0.76; Ru 0.29 -2.69 -0.76"}}, {"site_under_the_outermost_atoms_Å": 2.3, "the_guest_lies": "in the site", "formation_energy_eV": {"rev-vdW-DF2": 0.27, "RPBE": 0.27, "BEEF-vdW": 0.29, "r²SCAN+rVV10": 0.28, "range": "0.02 eV, 7% of their mean size", "signs": "agree"}, "energy_over_that_at_3.9_Å_eV": {"rev-vdW-DF2": -0.11, "RPBE": -0.1, "BEEF-vdW": -0.12, "r²SCAN+rVV10": -0.26, "range": "0.16 eV, 108% of their mean size", "signs": "agree"}, "in_rev-vdW-DF2": {"move_off_the_site_Å": 0.05, "height_over_the_clean_face's_outermost_atoms_Å": -2.34, "nearest_neighbours_Å": {"Ru": [2.5, 2.5, 2.53, 2.6, 2.6, 2.62, 2.67, 2.67, 2.72, 2.72, 2.72, 2.72]}, "bader_charge_e": 0.13, "largest_move_of_a_film_atom_Å": 0.09, "change_of_the_cell's_moment_μB": 1.1, "it_and_its_neighbours_Å": "Co 0.00 0.00 -2.34; Ru 0.15 -1.31 -0.22; Ru -0.14 1.32 -0.22; Ru 2.09 0.23 -0.93; Ru -1.60 1.17 -4.02; Ru -1.31 -1.49 -4.02; Ru 0.71 0.07 -4.86; Ru 2.01 1.57 -3.11; Ru 2.31 -1.11 -3.11; Ru 0.29 -2.70 -2.32; Ru -0.30 2.70 -2.32; Ru -2.04 -1.58 -1.47; Ru -2.34 1.10 -1.47"}}, {"site_under_the_outermost_atoms_Å": 3.9, "the_guest_lies": "in the site", "formation_energy_eV": {"rev-vdW-DF2": 0.38, "RPBE": 0.38, "BEEF-vdW": 0.4, "r²SCAN+rVV10": 0.54, "range": "0.16 eV, 38% of their mean size", "signs": "agree"}, "in_rev-vdW-DF2": {"move_off_the_site_Å": 0.02, "height_over_the_clean_face's_outermost_atoms_Å": -3.91, "nearest_neighbours_Å": {"Ru": [2.6, 2.6, 2.64, 2.65, 2.65, 2.65, 2.68, 2.68, 2.7, 2.7, 2.71, 2.71]}, "bader_charge_e": 0.08, "largest_move_of_a_film_atom_Å": 0.05, "change_of_the_cell's_moment_μB": 0.2, "it_and_its_neighbours_Å": "Co 0.00 0.00 -3.91; Ru -1.28 -1.49 -5.62; Ru -1.57 1.18 -5.62; Ru 0.73 0.08 -6.44; Ru -0.14 1.34 -1.62; Ru 2.19 0.24 -2.44; Ru 0.15 -1.34 -1.62; Ru -2.02 -1.58 -3.12; Ru -2.31 1.11 -3.12; Ru 2.05 1.58 -4.69; Ru 2.34 -1.10 -4.69; Ru 0.30 -2.69 -3.90; Ru -0.28 2.70 -3.90"}}], "doubts": ["Some of these results are doubtful; see the notes after them."], "notes_on_the_results": {"doubts": ["The state at 0.8 Å has a moment in r²SCAN+rVV10 that differs from rev-vdW-DF2's by over 0.8 μB, so that method's structure may differ too.", "The state at 2.3 Å has a moment in r²SCAN+rVV10 that differs from rev-vdW-DF2's by over 0.8 μB, so that method's structure may differ too.", "The state at 3.9 Å has a moment in r²SCAN+rVV10 that differs from rev-vdW-DF2's by over 0.8 μB, so that method's structure may differ too.", "The state at 3.9 Å has almost no net moment in rev-vdW-DF2, and a second start, from scratch, found no lower state."]}, "run_times": ["rev-vdW-DF2 single points on a crystal at several volumes in VASP, 2 runs (2 atoms): 370 to 432 s each on 16 vCPUs (AMD EPYC).", "RPBE single points on a crystal at several volumes in VASP, 2 runs (2 atoms): 45 to 76 s each on 16 vCPUs (AMD EPYC).", "BEEF-vdW single points on a crystal at several volumes in VASP, 2 runs (2 atoms): 384 to 399 s each on 16 vCPUs (AMD EPYC).", "r²SCAN+rVV10 single points on a crystal at several volumes in VASP, 2 runs (2 atoms): 132 to 214 s each on 16 vCPUs (AMD EPYC).", "a search with the learned potential PET-MAD, 5 runs (78 atoms): 52 to 109 s each on 16 vCPUs (AMD EPYC, Intel Xeon).", "rev-vdW-DF2 relaxation of a slab in VASP, with the learned potential PET-MAD choosing the steps, 6 runs (78 atoms): 2,102 to 6,871 s each on 16 vCPUs (AMD EPYC, Intel Xeon).", "rev-vdW-DF2 single point on a slab in VASP, with Bader's charges by critic2, 5 runs (78 atoms): 1,188 to 6,383 s each on 16 vCPUs (AMD EPYC, Intel Xeon).", "RPBE, BEEF-vdW and r²SCAN+rVV10 single points on a slab in VASP (78 atoms): 9,181 s on 16 vCPUs (AMD EPYC).", "rev-vdW-DF2 test for spin in VASP (78 atoms): 2,540 s on 16 vCPUs (AMD EPYC).", "a run of VASP, with no result as it ran out of memory, 4 runs: 36,212 to 41,540 s each on 16 vCPUs (AMD EPYC, Intel Xeon).", "RPBE, BEEF-vdW and r²SCAN+rVV10 single points on a slab in VASP, 4 runs (78 atoms): 12,838 to 20,664 s each on 32 vCPUs (AMD EPYC, Intel Xeon).", "r²SCAN+rVV10 single point on a slab in VASP, as a second start for a guest's moment (78 atoms): 21,705 s on 32 vCPUs (Intel Xeon).", "RPBE single point on a slab in VASP, as a second start for a guest's moment (78 atoms): 3,076 s on 32 vCPUs (Intel Xeon).", "rev-vdW-DF2 single point on a slab in VASP, as a second start for a guest's moment (78 atoms): 3,328 s on 32 vCPUs (AMD EPYC)."]}